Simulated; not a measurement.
{"material": "amorphous SiO₂/largely crystalline HfO₂ with an oxide layer of Li, at 10.9×10¹⁴ cations/cm²", "family": "thinner and thicker dipole layers between amorphous silica and largely crystalline hafnia", "design": {"dopant": "Li", "codopant": null, "share": 50, "cations": 12}, "added_cations_1e14_per_cm2": {"Li": 10.88}, "method": "Learned potentials made this structure. NEP89 quenched the two films, and PET-MAD relaxed them, and then, with every mass set to 25 u, melted the middle of the stack at 5000 K, held it at 3200 K for 4.5 ps, cooled it to 1400 K in 9 ps and then to 100 K, and relaxed it. r²SCAN at 500 eV (PAW, Γ point, dipole correction) then relaxed it for up to 12 steps, towards 0.12 eV/Å. Atoms tagged 0 stayed where the potentials put them, and those tagged 2 moved as one body. The undoped stacks' and crystalline oxides' values were calculated beforehand in the DFT code, with the same PAW files. A threshold shift is the vacuum step of a blank, which is the same stack with a layer of HfO₂, less this stack's. The blank's layer has as many cations as this one. What HSE06 adds to the blank is taken from a blank with eight. No cell was tested for whether bonds still join the silica to the hafnia.", "check_against_measurements": "At this dose the method failed its check. With La, Al and Y, mean shifts from the blank were 0.37 V off, where predicting no shift gives 0.29, though the three came out in the measured order. From the stack with no layer, which wasn't the check's zero, they were 0.20 V off. The measured values were interpolated or scaled from other doses, and the other elements and quantities are unchecked at this one. No measured shift was compared for Li.", "limits": "There is no silicon channel, gate metal or fixed charge, and the layer was put at the interface by hand. The potentials have no explicit long-range electrostatics. PET-MAD's energies favour large dipoles more than r²SCAN's do, so it probably exaggerates differences between layers. The slab's free faces can set its gap. The melt's height is fixed by an assumed volume for each oxide, which the added thickness mostly repeats.", "note": "This is one small glass. Its step scatters from glass to glass by 0.6 to 1.2 V, depending on the layer, so only the mean of many is a prediction. A state's shares are as the DFT code divides it among the atoms, and another division would give other shares.", "zero_of_the_shifts": "The blank only adds HfO₂ to HfO₂, which should shift nothing, yet its vacuum step lies 0.41 ± 0.05 V from that of the stack with no layer, for an unknown cause. So the zero of these shifts is unsure by about that much, and those from the blank were mostly more negative than the measured ones.", "threshold_shift_of_all_cells_V": {"mean": -1.073, "standard_error": 0.085, "cells": 125, "mean_from_the_stack_with_no_layer": -0.671}, "r2SCAN": {"vacuum_step_hafnia_less_silica_eV": 0.681, "slab_gap_eV": 3.706, "highest_filled_state_shares": {"O": 0.96, "Si": 0.0, "Hf": 0.04, "Li": 0.0}, "lowest_empty_state_shares": {"O": 0.7, "Si": 0.25, "Hf": 0.0, "Li": 0.05}, "threshold_shift_V": -3.472, "largest_force_left_eV_per_angstrom": 0.06, "dopants": {"Li": {"effective_coordination_number": 2.94, "oxygen_bond_angstrom": 1.956, "share_of_its_oxygens_on_Si": 0.38, "share_of_its_oxygens_on_Hf": 0.86}}, "Si_O_Si_bridges": 41, "oxygens_on_one_Si": 14, "O_O_bonds": 0}, "structure_from_the_learned_potentials": {"cell_angstrom": [10.5, 10.5, 28.0], "elements": "O O O O O O Si O O O O Si O Si O O O O O O Si Si O O O Si O O Si Si O O Si O O O Si Si O O O Si O Si O Si O O O O O Si Si Si O O Si Si O Si O Si O Si O O O Si O O O Si O Hf Hf O O Hf O Hf Hf O O Hf O O Hf O O O O O Hf Hf Hf O O O O O O Hf O Hf O O O Hf O Hf O Hf Hf Hf O O Hf O O O O O O Hf O O O O O O O O Hf O O O Hf Hf O O Hf Hf O O Li Li Li Li Li Li O Li O O Li O O Li O Li Li Li", "tags": "011100101001001010101011100101000010110010110100011001110010010011011101122211221122222221111111222122221222111221111121211112221121122121222111111111111111111111", "positions_angstrom": [[5.513, 0.102, 5.56], [0.049, 0.756, 12.429], [9.401, 7.556, 14.041], [7.342, 4.629, 10.435], [1.048, 9.253, 6.323], [4.401, 6.578, 8.448], [4.304, 3.684, 9.685], [0.268, 1.223, 5.518], [6.818, 1.834, 12.201], [9.171, 1.807, 7.504], [7.974, 6.078, 5.39], [6.731, 2.219, 13.832], [6.774, 4.021, 6.369], [9.333, 6.546, 8.132], [6.427, 7.097, 10.19], [2.059, 8.61, 8.637], [1.538, 9.509, 10.974], [5.366, 3.629, 8.45], [9.082, 6.546, 9.736], [2.837, 3.448, 9.01], [5.172, 7.667, 9.391], [8.251, 4.642, 6.169], [4.117, 5.025, 10.592], [7.922, 6.517, 12.182], [5.951, 3.694, 13.724], [6.03, 10.327, 8.574], [4.247, 4.987, 6.406], [4.532, 0.412, 12.16], [10.263, 1.562, 8.657], [2.429, 8.361, 10.218], [8.074, 7.434, 7.577], [4.642, 2.486, 6.151], [9.298, 1.867, 5.884], [9.106, 3.44, 5.447], [10.024, 9.928, 14.588], [2.879, 0.58, 6.058], [5.592, 1.209, 11.299], [2.776, 5.464, 11.476], [4.71, 0.629, 8.033], [7.489, 8.835, 5.463], [0.625, 1.813, 14.851], [4.408, 0.924, 6.443], [2.128, 6.916, 10.962], [0.577, 0.452, 13.958], [7.22, 0.104, 7.52], [8.712, 5.081, 15.997], [5.75, 8.758, 8.336], [9.016, 5.047, 7.558], [2.831, 7.26, 6.502], [1.799, 1.672, 10.707], [2.012, 10.229, 13.768], [1.318, 0.357, 6.439], [1.547, 7.996, 7.229], [1.593, 3.141, 10.04], [1.621, 4.336, 11.135], [8.491, 5.166, 14.384], [7.268, 7.373, 6.144], [4.265, 6.544, 6.826], [10.005, 0.595, 9.934], [5.257, 3.793, 6.838], [1.049, 0.831, 7.976], [7.704, 6.161, 10.629], [5.643, 7.14, 6.184], [7.098, 10.354, 5.908], [4.893, 2.578, 10.697], [4.061, 8.424, 10.326], [0.276, 7.023, 7.512], [0.753, 0.454, 11.022], [7.426, 4.505, 16.804], [0.195, 3.045, 9.209], [8.124, 0.929, 5.246], [8.09, 6.672, 13.782], [0.914, 6.269, 17.846], [0.452, 1.92, 22.323], [0.453, 7.175, 22.321], [5.705, 3.074, 22.745], [6.323, 7.216, 17.818], [4.277, 4.275, 14.683], [9.206, 8.325, 22.746], [9.204, 9.76, 21.217], [0.449, 0.247, 18.562], [9.167, 9.905, 19.08], [2.198, 8.323, 22.747], [7.452, 7.177, 22.326], [7.452, 0.671, 20.737], [3.952, 0.671, 20.734], [2.203, 4.51, 21.224], [5.703, 8.325, 22.754], [9.203, 5.883, 22.695], [5.869, 4.386, 19.083], [8.18, 9.282, 16.391], [9.181, 4.648, 19.045], [5.476, 7.944, 15.973], [4.024, 0.226, 14.129], [7.33, 10.118, 17.976], [8.144, 2.185, 14.587], [7.456, 3.397, 20.93], [3.953, 5.922, 20.739], [0.456, 5.914, 20.742], [5.613, 9.93, 19.134], [0.454, 3.388, 20.932], [3.952, 7.173, 22.326], [5.7, 0.633, 22.691], [2.202, 9.758, 21.216], [3.093, 0.335, 16.066], [0.453, 8.638, 20.923], [2.205, 5.881, 22.696], [5.704, 4.514, 21.22], [0.523, 9.481, 17.086], [3.967, 10.371, 17.948], [4.159, 6.276, 15.371], [5.702, 9.762, 21.222], [9.206, 4.512, 21.223], [7.329, 5.657, 18.457], [3.542, 8.349, 17.154], [2.288, 4.222, 16.531], [3.989, 3.958, 18.243], [4.91, 3.706, 16.444], [2.201, 3.07, 22.752], [9.934, 4.046, 16.243], [3.953, 3.396, 20.935], [1.331, 7.586, 15.311], [2.128, 4.088, 19.17], [2.548, 6.61, 16.684], [3.516, 1.901, 17.916], [9.202, 0.63, 22.69], [3.954, 8.645, 20.937], [0.452, 0.664, 20.738], [8.93, 6.523, 16.733], [0.57, 2.048, 17.66], [7.452, 5.924, 20.742], [5.625, 9.855, 16.706], [9.869, 8.273, 15.936], [9.203, 3.073, 22.75], [5.701, 5.883, 22.694], [5.796, 1.136, 14.559], [7.453, 1.927, 22.319], [0.478, 4.349, 18.078], [7.452, 8.645, 20.935], [2.201, 0.628, 22.688], [3.952, 1.923, 22.32], [2.208, 2.188, 16.163], [2.231, 9.962, 19.08], [6.801, 7.206, 14.598], [7.497, 3.751, 8.914], [4.443, 7.21, 19.109], [7.436, 2.232, 19.365], [0.646, 8.194, 13.559], [6.353, 3.871, 11.798], [2.093, 9.263, 15.85], [4.449, 8.838, 14.415], [3.634, 7.222, 13.802], [3.233, 5.478, 13.006], [3.784, 5.886, 18.064], [9.74, 3.177, 14.324], [3.29, 2.528, 14.462], [6.289, 0.359, 10.072], [0.586, 7.221, 19.384], [7.626, 1.495, 17.65], [9.184, 2.186, 16.487], [8.204, 0.092, 14.922], [6.582, 2.773, 16.616]]}, "structure_after_r2SCAN": {"cell_angstrom": [10.5, 10.5, 28.0], "elements": "O O O O O O Si O O O O Si O Si O O O O O O Si Si O O O Si O O Si Si O O Si O O O Si Si O O O Si O Si O Si O O O O O Si Si Si O O Si Si O Si O Si O Si O O O Si O O O Si O Hf Hf O O Hf O Hf Hf O O Hf O O Hf O O O O O Hf Hf Hf O O O O O O Hf O Hf O O O Hf O Hf O Hf Hf Hf O O Hf O O O O O O Hf O O O O O O O O Hf O O O Hf Hf O O Hf Hf O O Li Li Li Li Li Li O Li O O Li O O Li O Li Li Li", "tags": "011100101001001010101011100101000010110010110100011001110010010011011101122211221122222221111111222122221222111221111121211112221121122121222111111111111111111111", "positions_angstrom": [[5.513, 0.102, 5.56], [0.085, 0.753, 12.43], [9.506, 7.459, 14.013], [7.362, 4.622, 10.392], [1.048, 9.253, 6.323], [4.401, 6.578, 8.448], [4.306, 3.672, 9.694], [0.268, 1.223, 5.518], [6.877, 1.817, 12.161], [9.171, 1.807, 7.504], [7.974, 6.078, 5.39], [6.812, 2.178, 13.805], [6.774, 4.021, 6.369], [9.333, 6.546, 8.132], [6.438, 7.083, 10.178], [2.059, 8.61, 8.637], [1.538, 9.506, 10.946], [5.366, 3.629, 8.45], [9.092, 6.555, 9.729], [2.837, 3.448, 9.01], [5.18, 7.663, 9.396], [8.251, 4.642, 6.169], [4.12, 5.019, 10.582], [7.953, 6.487, 12.164], [6.03, 3.652, 13.698], [6.03, 10.327, 8.574], [4.247, 4.987, 6.406], [4.573, 0.381, 12.12], [10.263, 1.562, 8.657], [2.438, 8.359, 10.215], [8.074, 7.434, 7.577], [4.642, 2.486, 6.151], [9.298, 1.867, 5.884], [9.106, 3.44, 5.447], [10.128, 9.821, 14.521], [2.879, 0.58, 6.058], [5.631, 1.2, 11.291], [2.78, 5.46, 11.469], [4.71, 0.629, 8.033], [7.489, 8.835, 5.463], [0.708, 1.723, 14.858], [4.408, 0.924, 6.443], [2.142, 6.901, 10.916], [0.662, 0.389, 13.933], [7.22, 0.104, 7.52], [8.787, 5.01, 15.953], [5.75, 8.758, 8.336], [9.016, 5.047, 7.558], [2.831, 7.26, 6.502], [1.803, 1.665, 10.682], [2.099, 10.193, 13.697], [1.318, 0.357, 6.439], [1.547, 7.996, 7.229], [1.593, 3.14, 10.036], [1.621, 4.335, 11.123], [8.537, 5.104, 14.346], [7.268, 7.373, 6.144], [4.265, 6.544, 6.826], [10.004, 0.594, 9.928], [5.257, 3.793, 6.838], [1.049, 0.831, 7.976], [7.721, 6.15, 10.618], [5.643, 7.14, 6.184], [7.098, 10.354, 5.908], [4.921, 2.568, 10.688], [4.07, 8.428, 10.318], [0.276, 7.023, 7.512], [0.76, 0.449, 11.016], [7.52, 4.43, 16.777], [0.197, 3.046, 9.197], [8.124, 0.929, 5.246], [8.167, 6.618, 13.765], [1.004, 6.241, 17.789], [0.574, 1.908, 22.272], [0.575, 7.163, 22.27], [5.827, 3.061, 22.693], [6.442, 7.182, 17.782], [4.357, 4.228, 14.666], [9.328, 8.312, 22.695], [9.325, 9.748, 21.166], [0.568, 0.208, 18.514], [9.285, 9.876, 19.028], [2.32, 8.31, 22.696], [7.574, 7.164, 22.275], [7.574, 0.658, 20.685], [4.074, 0.658, 20.683], [2.325, 4.497, 21.173], [5.825, 8.312, 22.702], [9.325, 5.87, 22.643], [5.987, 4.344, 19.034], [8.294, 9.218, 16.355], [9.298, 4.618, 18.992], [5.567, 7.906, 15.948], [4.103, 0.168, 14.107], [7.442, 10.066, 17.935], [8.232, 2.13, 14.541], [7.578, 3.385, 20.878], [4.075, 5.91, 20.688], [0.578, 5.901, 20.69], [5.726, 9.901, 19.079], [0.576, 3.375, 20.881], [4.074, 7.161, 22.274], [5.822, 0.62, 22.64], [2.324, 9.746, 21.165], [3.182, 0.286, 16.02], [0.574, 8.625, 20.872], [2.327, 5.868, 22.644], [5.826, 4.501, 21.169], [0.616, 9.445, 17.032], [4.076, 10.319, 17.904], [4.26, 6.221, 15.328], [5.824, 9.749, 21.171], [9.328, 4.499, 21.172], [7.446, 5.616, 18.412], [3.646, 8.298, 17.125], [2.362, 4.195, 16.471], [4.107, 3.913, 18.232], [4.989, 3.642, 16.403], [2.323, 3.057, 22.701], [10.03, 3.996, 16.183], [4.075, 3.384, 20.884], [1.452, 7.548, 15.253], [2.241, 4.069, 19.113], [2.647, 6.546, 16.638], [3.62, 1.855, 17.872], [9.324, 0.618, 22.639], [4.076, 8.632, 20.886], [0.574, 0.651, 20.687], [9.014, 6.455, 16.684], [0.672, 2.021, 17.634], [7.574, 5.911, 20.691], [5.738, 9.809, 16.649], [9.976, 8.203, 15.908], [9.325, 3.06, 22.698], [5.823, 5.87, 22.643], [5.868, 1.093, 14.511], [7.575, 1.914, 22.268], [0.586, 4.312, 18.026], [7.574, 8.632, 20.884], [2.323, 0.616, 22.637], [4.074, 1.91, 22.269], [2.315, 2.152, 16.138], [2.345, 9.927, 19.025], [6.892, 7.176, 14.57], [7.475, 3.684, 8.918], [4.536, 7.164, 19.059], [7.566, 2.192, 19.333], [0.724, 8.122, 13.539], [6.445, 3.844, 11.801], [2.191, 9.208, 15.841], [4.53, 8.787, 14.368], [3.668, 7.188, 13.815], [3.235, 5.474, 12.99], [3.907, 5.829, 17.998], [9.874, 3.092, 14.342], [3.355, 2.496, 14.424], [6.323, 0.366, 10.051], [0.695, 7.209, 19.333], [7.734, 1.446, 17.606], [9.269, 2.142, 16.506], [8.319, 0.025, 14.888], [6.661, 2.713, 16.592]]}, "run_times": ["melt and quench of 2 cells with the learned potential PET-MAD, 64 runs (162 atoms): 2,382 to 5,534 s each on 4 vCPUs (AMD EPYC, Intel Xeon).", "r²SCAN relaxation, 125 runs (162 atoms): 84 to 815 s each on 16 vCPUs (AMD EPYC, Intel Xeon).", "HSE06 single point, 4 runs (162 atoms): 413 to 590 s each on 16 vCPUs (AMD EPYC)."]}